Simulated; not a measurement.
{"formula": "Nb4Ga2N", "space_group": "Pbam", "property": "plasma frequency and Fermi velocity", "method": {"name": "r²SCAN", "program": "The DFT code and BoltzTraP2 26.3.1", "known_error": "In our tests on 28 metals, its plasma frequencies missed the measured ones by 13% in the median and were mostly too high, most of all in the magnets Fe and FeSn, at 1.7 and 2.6 times the measured."}, "notes": ["BoltzTraP2 interpolated the bands from 1085 irreducible k-points. The sums over the Fermi surface are at 300 K, without spin–orbit coupling. The plasma frequency is Drude's, unscreened. All electrons are taken to have one mean free path λ, which isn't calculated. Correlations that make electrons heavier are left out."], "values": {"plasma_frequency_eV": 2.91, "rms_fermi_velocity_1e5_m_per_s": 3.51, "resistivity_times_mean_free_path_1e-16_ohm_m2": 21.5, "lowest_plasma_frequency_eV": 1.88, "highest_plasma_frequency_eV": 4.22, "resistivity_times_mean_free_path_along_best_axis_1e-16_ohm_m2": 10.6, "resistivity_times_mean_free_path_along_worst_axis_1e-16_ohm_m2": 46.1}, "structure": {"cell": {"a": 7.201, "b": 9.899, "c": 3.086}, "sites": [["Nb", "4g", 0.1795, 0.0793, 0], ["Nb", "4h", 0.1381, 0.8037, 0.5], ["Ga", "4g", 0.0615, 0.372, 0], ["N", "2b", 0, 0, 0.5]], "relaxed_in": "r²SCAN", "starting_structure": "a calculated one from the Alexandria database"}, "ground_state": {"method": "r²SCAN", "program": "dft", "energy_above_hull_meV_per_atom": 130, "magnetic_order": "none"}, "notes_on_the_results": {"notes": ["The plasma frequency is 4.22 eV along c, 2.01 along b and 1.88 along a, with a root mean square of 2.91. On their own k-mesh, these sums have 0.41 states per eV and atom at the Fermi level.", "The resistivity times λ is 10.6 × 10⁻¹⁶ Ω m² along c, 42.2 along b and 46.1 along a, with a harmonic mean of 21.5."]}, "run_times": {"this_property": ["r²SCAN single point with band energies, 7 runs (14 atoms, 216 k-points): from 12 s (bands at 72 k-points) to 53 s (bands at 1,085 k-points) on 16 vCPUs, summing to 3.0 min.", "BoltzTraP2, band interpolation and Boltzmann transport, 4 runs (14 atoms, 8 bands): from 4 s (72 irreducible k-points) to 11 s (1,085 irreducible k-points) on 4 vCPUs (AMD EPYC), summing to 23 s.", "Together these used 50 vCPU-minutes."]}}